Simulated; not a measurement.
{"formula": "La2Ga3Si2", "space_group": "C2/m", "property": "electric field gradients and quadrupole couplings", "method": {"name": "r²SCAN", "program": "dft", "known_error": "In our tests on 74 crystals, 83 quadrupole couplings of various elements lay typically 10% from the measured ones, and within 25% four times in five, though small ones can be far off."}, "notes": ["The gradients are for atoms at rest. Vzz is the tensor's principal value of largest size. A coupling is the size of eQVzz/h, for the isotope's tabulated quadrupole moment Q (Stone, IAEA, INDC(NDS)-0833, 2021). A site's number counts its element's sites in the structure's order."], "caution": "Some of these results are doubtful; see the notes after them.", "values": {"sites": {"La": {"Vzz_1e21_V_per_m2": 3.67, "asymmetry": 0.09, "isotope": "139La", "quadrupole_coupling_size_MHz": 18.3, "highest_NQR_line_MHz": 3.91}, "Ga1": {"Vzz_1e21_V_per_m2": 7.3, "asymmetry": 0.5, "Vzz_axis": "at 54° to its shortest bond (to Si)", "isotope": "69Ga", "quadrupole_coupling_size_MHz": 30.2, "highest_NQR_line_MHz": 15.7}, "Ga2": {"Vzz_1e21_V_per_m2": -3.81, "asymmetry": 0.22, "Vzz_axis": "at 87° to its shortest bond (to Si)", "isotope": "69Ga", "quadrupole_coupling_size_MHz": 15.8, "highest_NQR_line_MHz": 7.94}, "Si": {"Vzz_1e21_V_per_m2": 2.0, "asymmetry": 0.95}}}, "structure": {"cell": {"a": 10.876, "b": 4.252, "c": 6.801, "beta": 102.44}, "sites": [["La", "4i", 0.3769, 0, 0.6854], ["Ga", "2a", 0, 0, 0], ["Ga", "4i", 0.3098, 0, 0.1466], ["Si", "4i", 0.0861, 0, 0.6386]], "relaxed_in": "r²SCAN", "starting_structure": "a calculated one from the Alexandria database"}, "ground_state": {"method": "r²SCAN", "program": "dft", "energy_above_hull_meV_per_atom": 174, "magnetic_order": "none"}, "notes_on_the_results": {"notes": ["By Löwdin's projections, Ga1's p orbital along the axis of Vzz holds 0.50 electrons, and the two across it 0.66 each on average; Ga2's p orbital along the axis of Vzz holds 0.75 electrons, and the two across it 0.62 each on average. These counts move charge from anions to cations, so they compare only between sites with like neighbours, and to about 0.03 electron. In our tests an imbalance of under 0.2 electron followed the gradient poorly.", "At La and Si, a coarser mesh of k-points may change the gradient by up to a quarter, or by 0.04 × 10²¹ V/m² where it is small.", "Where the asymmetry is near 1, Vzz's sign and axis say little.", "The remaining notes are on the crystal's structure and ground state.", "Started from a learned potential's guess instead, DFT relaxes the crystal into another form, with space group C2/m and 22.27 Å³ per atom, which is 64 meV per atom lower, and which the energy above the hull doesn't count."]}, "run_times": {"this_property": ["r²SCAN single point with electric field gradients, 2 runs (7 atoms): 16 s (2,800 k-points) and 17 s (1,280 k-points) on 16 vCPUs.", "r²SCAN single point (7 atoms, 576 k-points): 12 s on 16 vCPUs (Intel Xeon).", "Together these used 12 vCPU-minutes."]}}